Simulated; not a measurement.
{"formula": "CoNi2PdAl4", "space_group": "R-3m", "property": "plasma frequency and Fermi velocity", "method": {"name": "r²SCAN", "program": "The DFT code and BoltzTraP2 26.3.1", "known_error": "In our tests on 28 metals, its plasma frequencies missed the measured ones by 13% in the median and were mostly too high, most of all in the magnets Fe and FeSn, at 1.7 and 2.6 times the measured."}, "notes": ["BoltzTraP2 interpolated the bands from 765 irreducible k-points. The sums over the Fermi surface are at 300 K, without spin–orbit coupling. The plasma frequency is Drude's, unscreened. All electrons are taken to have one mean free path λ, which isn't calculated. Correlations that make electrons heavier are left out.", "These are the figures of the magnetic order that is given, and can change much with that order.", "The remaining notes are on the crystal's structure and ground state.", "r²SCAN puts the magnetic metals Cr, Fe and Co too low in energy beside many of their compounds, so one that has been made can seem unstable, most of all where that element is among its competing phases.", "r²SCAN can give a metal moments that are too large, or that the real one lacks, and can choose the wrong order."], "values": {"plasma_frequency_eV": 4.66, "rms_fermi_velocity_1e5_m_per_s": 5.06, "resistivity_times_mean_free_path_1e-16_ohm_m2": 13.3, "lowest_plasma_frequency_eV": 3.66, "highest_plasma_frequency_eV": 5.08, "resistivity_times_mean_free_path_along_best_axis_1e-16_ohm_m2": 11.4, "resistivity_times_mean_free_path_along_worst_axis_1e-16_ohm_m2": 20.4}, "structure": {"cell": {"a": 4.116, "c": 20.277}, "sites": [["Co", "3a", 0, 0, 0], ["Ni", "6c", 0, 0, 0.252], ["Pd", "3b", 0, 0, 0.5], ["Al", "6c", 0, 0, 0.1209], ["Al", "6c", 0, 0, 0.3722]], "relaxed_in": "r²SCAN", "starting_structure": "a calculated one from the Alexandria database"}, "ground_state": {"method": "r²SCAN", "program": "dft", "energy_above_hull_meV_per_atom": 45, "magnetic_order": "antiferromagnetic"}, "notes_on_the_results": {"notes": ["The plasma frequency is 5.08 eV in the ab plane and 3.66 along c, with a root mean square of 4.66. On their own k-mesh, these sums have 0.40 states per eV and atom at the Fermi level.", "The resistivity times λ is 11.4 × 10⁻¹⁶ Ω m² in the ab plane and 20.4 along c, with a harmonic mean of 13.3."]}, "run_times": {"this_property": ["r²SCAN single point with band energies, 8 runs (16 atoms, 432 k-points, spin-polarised): from 17 s (bands at 49 k-points) to 46 s (bands at 320 k-points) on 16 vCPUs (AMD EPYC), summing to 4.3 min.", "BoltzTraP2, band interpolation and Boltzmann transport, 4 runs (16 atoms, 20 bands): from 12 s (49 irreducible k-points) to 18 s (765 irreducible k-points) on 4 vCPUs (AMD EPYC), summing to 60 s.", "Together these used 73 vCPU-minutes."]}}